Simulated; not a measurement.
{"formula": "Bi3Te4", "space_group": "R-3m", "property": "electric field gradients and quadrupole couplings", "method": {"name": "r²SCAN+rVV10", "program": "dft", "known_error": "In our tests on 74 crystals, 83 quadrupole couplings of various elements lay typically 10% from the measured ones, and within 25% four times in five, though small ones can be far off."}, "notes": ["Spin–orbit coupling is left out, which can move the gradients at and beside Bi and Te. In our tests it moved some heavy elements' by next to nothing, and Bi's in Bi₂Se₃ by over half."], "caution": "Some of these results are doubtful; see the notes after them.", "values": {"sites": null}, "structure": {"cell": {"a": 4.591, "c": 39.666}, "sites": [["Bi", "3a", 0, 0, 0], ["Bi", "6c", 0, 0, 0.4276], ["Te", "6c", 0, 0, 0.1332], ["Te", "6c", 0, 0, 0.2895]], "relaxed_in": "r²SCAN+rVV10", "starting_structure": "a calculated one from the Alexandria database"}, "ground_state": {"method": "r²SCAN+rVV10", "program": "dft", "energy_above_hull_meV_per_atom": 68, "magnetic_order": "none"}, "notes_on_the_results": {"notes": ["The gradients are for atoms at rest. Vzz is the tensor's principal value of largest size, in 10²¹ V/m², and η its asymmetry. C_Q is the size of eQVzz/h, for ²⁰⁹Bi, which has spin 9/2 and Q = −422 mb (arXiv:2503.19488). A site's number counts its element's sites in the structure's order. None is given as a value, since a gradient at Bi didn't settle.", "The gradient at Bi1 didn't settle, since its Vzz of about −2.50 changes by 1.61 on a coarser mesh of k-points.", "At Bi2, Vzz = −13.0 along c and η = 0, so ²⁰⁹Bi has C_Q = 133 MHz and its highest NQR line at 22.2 MHz.", "By Löwdin's projections, Bi2's p orbital along the axis of Vzz holds 0.94 electrons, and the two across it 0.89 each on average. These counts move charge from anions to cations, so they compare only between sites with like neighbours, and to about 0.03 electron. In our tests an imbalance of under 0.2 electron followed the gradient poorly.", "Vzz at other sites: Te1 −13.4, Te2 −2.54.", "At another element's site that isn't called unsure, a coarser mesh of k-points may change the gradient by up to a quarter, or by 0.04 × 10²¹ V/m² where it is small."]}, "run_times": {"this_property": ["r²SCAN+rVV10 single point with electric field gradients, 2 runs (7 atoms, 800 eV cutoff): 21 s (784 k-points) and 55 s (2,000 k-points) on 16 vCPUs (AMD EPYC).", "r²SCAN+rVV10 single point (7 atoms, 432 k-points): 30 s on 4 vCPUs (AMD EPYC).", "Together these used 22 vCPU-minutes."]}}